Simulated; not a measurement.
{"formula": "Sr4AlIrO8", "space_group": "P2_1/c", "property": "magnetic ground state among collinear orders", "method": {"name": "r²SCAN", "program": "dft", "known_error": "On oxides and halides that come out as metals without a U in our tests, it told rightly whether a magnet has a net moment or is an antiferromagnet in 25 of 44, and gave moments to 32 of 38 that have no magnetic order. Its competing phases and elements may have used any of our builds. Put on one zero, their energies agreed within 0.13 meV per atom in nine of ten, but about one magnetic run in fifty ended in another state."}, "notes": ["The moments are spins alone, and a site's is that within a sphere whose radius is about 0.4 of its atom's shortest bond. That holds only a third to three quarters of a 4d or 5d ion's spin.", "A label such as O1 counts that element's sites, in the structure's order.", "The values with spin–orbit coupling rest on a further run, with no atom moved and the spins started along c. All the others leave it out.", "Without a U, r²SCAN can turn an insulating oxide or halide with moments into a metal.", "The magnetic orders were compared without spin–orbit coupling, which is strong on Ir, and can change which is lowest.", "r²SCAN can give a metal moments that are too large, or that the real one lacks, and can choose the wrong order."], "caution": "Some of these results are doubtful; see the notes after them.", "values": {"magnetic_order": "ferromagnetic", "kind_of_order_is_decided_in_this_method": false, "net_moment_μB_per_formula_unit": 2.0, "magnetisation_T": 0.12, "site_moments_μB": {"Ir": 0.81, "O1": 0.25, "O2": 0.04, "O5": 0.13, "O6": 0.15, "O7": 0.12}, "spin_polarisation_at_fermi_level_percent": -100, "whole_band_gap_of_the_insulating_spin_eV": 2.83, "with_spin_orbit": {"sizes_of_spin_moments_μB": {"Ir": 0.73, "O": {"from": 0.0, "to": 0.22}}, "net_spin_moment_μB_per_formula_unit": 1.8}, "without_it_on_the_same_k_points": {"sizes_of_spin_moments_μB": {"Ir": 0.81, "O": {"from": 0.0, "to": 0.25}}, "net_spin_moment_μB_per_formula_unit": 2.0}, "list_of_orders": [{"order": "parallel spins", "energy_meV_per_magnetic_atom": 0}, {"order": "spins opposed in none of the Ir–Ir pairs at 3.99 Å, none at 5.84 Å and all at 8.72 Å", "energy_meV_per_magnetic_atom": 0.1}, {"order": "spins opposed in none of the Ir–Ir pairs at 3.99 Å, all at 5.84 Å and none at 8.72 Å", "energy_meV_per_magnetic_atom": 13.7}, {"order": "spins opposed in none of the Ir–Ir pairs at 3.99 Å, all at 5.84 Å and all at 8.72 Å", "energy_meV_per_magnetic_atom": 14.1}, {"order": "spins opposed in all of the Ir–Ir pairs at 3.99 Å, none at 5.84 Å and all at 8.72 Å (0.6 μB on Ir)", "energy_meV_per_magnetic_atom": 70}]}, "structure": {"cell": {"a": 7.153, "b": 5.722, "c": 19.666, "beta": 97.64}, "sites": [["Sr", "4e", 0.0047, 0.2454, 0.3634], ["Sr", "4e", 0.2102, 0.224, 0.5482], ["Sr", "4e", 0.3795, 0.7251, 0.7873], ["Sr", "4e", 0.4741, 0.7504, 0.5989], ["Al", "4e", 0.2351, 0.7112, 0.4424], ["Ir", "4e", 0.1467, 0.2439, 0.7104], ["O", "4e", 0.0047, 0.0018, 0.7557], ["O", "4e", 0.0484, 0.7094, 0.8755], ["O", "4e", 0.1639, 0.7041, 0.0217], ["O", "4e", 0.254, 0.0938, 0.9426], ["O", "4e", 0.2853, 0.0257, 0.1652], ["O", "4e", 0.2922, -0.0007, 0.6766], ["O", "4e", 0.3308, 0.2323, 0.2912], ["O", "4e", 0.4408, 0.6647, 0.9197]], "relaxed_in": "r²SCAN", "starting_structure": "a guess, made by putting other elements into another crystal's structure, and relaxing or resizing it with learned potentials"}, "ground_state": {"method": "r²SCAN", "program": "dft", "energy_above_hull_meV_per_atom": 5}, "notes_on_the_results": {"notes": ["By their coarse meshes of k-points, the list's energies can be several meV off.", "The polarisation is averaged over about 0.1 eV, and is negative since it favours the minority spin.", "The magnetic order is undecided, since the lowest states are too close to rank with confidence. The values are for one of them. The pairs that O bridges at over 140° are Ir–O–Ir at 3.99 Å (173°).", "This is the lowest state found from 16 collinear starts. The list's distances and energies, per Ir, are from rougher runs with fewer k-points, on the structure relaxed from parallel spins. The list leaves out further states, from +41 up.", "The ground state's Fermi level lies about 0.8 eV below a gap of about 1.7 eV, with 8 holes between them for every 56 atoms. It is a half-metal, with its gap in the majority spin.", "Spin–orbit coupling takes the ground state's density of states at the Fermi level from 0.19 to 0.14 per eV per atom.", "By the formula's charges, its Ir has four 5d electrons, and in an octahedron spin–orbit coupling usually leaves such an ion with no moment (J = 0). So the real crystal may well have no moments on Ir, and no order of them. In our tests K₂OsBr₆ and Ba₂YIrO₆ kept their moments even with the coupling, though both are really non-magnetic (Warzanowski et al., doi:10.1103/PhysRevB.108.125120, 2023; and Hammerath et al., arXiv:1707.06027, 2017)."]}}